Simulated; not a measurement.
{"formula": "Ba5Eu", "space_group": "Cmmm", "property": "Mössbauer parameters", "of": {"nucleus": "151Eu"}, "method": {"name": "r²SCAN", "program": "dft", "known_error": "In our tests its isomer shifts missed 26 measured ones by 1.3 mm/s on average, of a range of 14."}, "notes": ["The parameters are for atoms at rest. Velocities are for the γ ray of 21.54 keV. The coupling is eQVzz, for the ground level's tabulated quadrupole moment Q of +903 mb (Stone, IAEA, INDC(NDS)-0833, 2021).", "The isomer shift is against EuF₃, from the density at the nucleus by a straight line that is fitted to the measured shifts of 26 sites. It spreads the shifts of Eu(II) about half as widely again as they are measured. For Eu(III) it has held only in oxides and a fluoride. Beside Cl and Br, r²SCAN left that ion partly divalent, and its shift 4 mm/s too low. We haven't compared this nucleus's calculated couplings with measured ones.", "Spin–orbit coupling is left out, which can move the gradients at and beside Eu. In our tests it moved some heavy elements' by next to nothing, and Bi's in Bi₂Se₃ by over half.", "The gradients are those of the magnetic state, whose order, uneven filling of the orbitals or slight distortion can give a site a gradient or an asymmetry that the structure's symmetry forbids.", "In a metal, Eu that is really trivalent or of intermediate valence can come out too nearly divalent, with a shift that is several mm/s too low.", "The remaining notes are on the crystal's structure and ground state.", "r²SCAN puts Eu's filled 4f levels too high, which narrows the gap of a compound of divalent Eu or closes it, and its volume can be 5% too small.", "r²SCAN can choose the wrong magnetic order in a metal."], "values": {"sites": {"Eu": {"isomer_shift_mm_per_s": -7.1, "quadrupole_coupling_mm_per_s": 3.03, "Vzz_1e21_V_per_m2": 2.41, "asymmetry": 0.31, "Vzz_axis": "along c"}}}, "structure": {"cell": {"a": 7.09, "b": 21.711, "c": 4.912}, "sites": [["Ba", "2a", 0, 0, 0], ["Ba", "4i", 0, 0.3494, 0], ["Ba", "4j", 0, 0.1726, 0.5], ["Eu", "2c", 0.5, 0, 0.5]], "relaxed_in": "r²SCAN", "starting_structure": "a calculated one from the Alexandria database"}, "ground_state": {"method": "r²SCAN", "program": "dft", "energy_above_hull_meV_per_atom": 0, "magnetic_order": "ferromagnetic"}, "notes_on_the_results": {"notes": ["No hyperfine field is given, since in our tests at Eu and Gd its contact part was 3 to 8 times the whole measured field."]}, "run_times": {"this_property": ["r²SCAN single point with electric field gradients, 2 runs (6 atoms, spin-polarised): 1.8 min (486 k-points) and 1.9 min (1,080 k-points) on 16 vCPUs (Intel Xeon)."]}}